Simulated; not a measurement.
{"formula": "Ni6GaGe", "space_group": "P4/mmm", "property": "Bader charges", "method": {"name": "r²SCAN, with Bader's analysis of the density", "program": "our DFT code", "known_error": "In our tests on over 100 crystals, our DFT code's and VASP's mean charges of an element differed by 0.01 e in the median, and by about 0.3 e at most, in perchlorates, where our DFT code's match a calculation with all the electrons."}, "notes": ["A Bader charge is not an oxidation state: in a salt it's usually smaller, and in an alloy it also counts how the atoms share the space.", "Our own script averages the atoms' charges, and gives any maximum of the density on a bond between two like atoms of a non-metal or metalloid to those atoms.", "Electrons between the atoms, as in an electride, count as an atom's unless the density has a maximum there."], "caution": "The crystal's structure or ground state is in some doubt; see the notes after the results.", "values": {"mean_charges_e": {"Ni": -0.11, "Ga": 0.46, "Ge": 0.22}, "mean_basin_volumes_Å3": {"Ni": 10.9, "Ga": 10.9, "Ge": 12.3}}, "structure": {"cell": {"a": 5, "c": 3.536}, "sites": [["Ni", "2e", 0, 0.5, 0.5], ["Ni", "4j", 0.2505, 0.2505, 0], ["Ga", "1b", 0, 0, 0.5], ["Ge", "1d", 0.5, 0.5, 0.5]], "relaxed_in": "r²SCAN", "starting_structure": "a calculated one from the Alexandria database"}, "ground_state": {"method": "r²SCAN", "program": "our DFT code", "energy_above_hull_meV_per_atom": 0, "magnetic_order": "ferromagnetic"}, "notes_on_the_results": {"notes": ["The remaining notes are on the crystal's structure and ground state.", "DFT often gives a metal weak moments that the real one lacks, so this one's may not be real."]}, "run_times": {"this_property": ["Our DFT code, r²SCAN single point with Bader charges (8 atoms, 980 k-points, spin-polarised): 73 s on 4 vCPUs (AMD EPYC)."]}}